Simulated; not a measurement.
{"formula": "Cu2SiS3", "space_group": "Cmc2_1", "property": "point defect", "of": {"defect": "interstitial H"}, "method": {"name": "HSE06 supercell at one k-point, with the atoms relaxed from where r²SCAN left them after a search in PBEsol, and corrected for its size, with r²SCAN's changes of energy in a larger supercell of 144 atoms", "program": "VASP 6.6.1, with our DFT code for the band gap and the permittivities, and pydefect 0.10.1 for the correction", "known_error": "Hydrogen's levels were 0.09 eV from measured ones on average in eight semiconductors; those tests had no larger supercell and no relaxation in the hybrid."}, "notes": ["Charges from +1 to −1 were calculated, in a supercell of 72 atoms whose images lie 10.9 Å apart. There, at one mean-value k-point, away from Γ, VASP relaxed 28 defect structures with PBEsol, and then, with r²SCAN, the best at each charge that the defect held. A relaxation stops, often at its first step in the second functional, once it is predicted to gain under 4 meV more in the first or 8 meV in the second, and that gain is counted. One that runs out of steps may have up to 50 meV left. The size correction (after Kumagai and Oba) uses a static permittivity of 9.0 to 10.6 by axis.", "Only its likeliest places were calculated, so a lower one may have been missed. Only the nearest neighbours are listed, so longer bonds may be left out.", "The remaining notes are on the crystal's structure and ground state.", "r²SCAN puts Cu's and Ag's filled d levels too high, so such a compound's gap is typically 0.6 to 1.1 eV too narrow, and can close."], "caution": "Some of these results are doubtful; see the notes after them.", "structure": {"cell": {"a": 10.912, "b": 6.351, "c": 6.043}, "sites": [["Cu", "8b", 0.1614, 0.1638, 0], ["Si", "4a", 0, 0.3309, 0.471], ["S", "4a", 0, 0.3448, 0.8429], ["S", "8b", 0.1616, 0.177, 0.375]], "relaxed_in": "r²SCAN", "starting_structure": "a calculated one from the Materials Project"}, "values": {"host_band_gap_eV": 2.46, "stable_charges": [1, -1], "transition_levels": [{"charges": "+1/-1", "above_valence_band_eV": 0.91, "below_conduction_band_eV": 1.55}]}, "ground_state": {"method": "r²SCAN", "program": "our DFT code", "energy_above_hull_meV_per_atom": 8, "magnetic_order": "none"}, "notes_on_the_results": {"notes": ["VASP then relaxed the perfect cell and four of the defect's structures in HSE06, on the same lattice. The perfect cell's atoms moved by up to 0.03 Å, which gained 0.14 eV, and the defect's structures were given the same moves beforehand. The valence-band top is the perfect cell's highest level, moved by r²SCAN's step from its k-point to the true top. The gap of 2.46 eV is HSE06's by our DFT code on r²SCAN's structure, plus the 0.07 eV by which relaxing widened it at the cell's k-point.", "With r²SCAN, VASP also relaxed the states that are stable or nearly so in a larger supercell, of 144 atoms whose images lie 14.0 Å apart, and corrected them likewise. That changed their energies by −0.04 eV at +1, +0.03 eV at 0 and −0.01 eV at −1. HSE06 wasn't run in that cell, and its energies at those charges are given the same changes.", "As the Fermi level rises through the gap, the defect's charge goes from +1 to −1. (+1/−1) lies 0.91 eV above the valence-band top and 1.55 eV below the conduction-band bottom. It takes more than one electron at once (negative U), and there the charge 0 lies 0.51 eV higher.", "Counting from the valence-band top, the study from r²SCAN's energies, in HSE06's gap of 2.39 eV on r²SCAN's structure, has (+1/−1) at 0.93 eV.", "At a charge of +1, it has 1 S at 1.37 Å, and one Cu atom has moved 0.8 Å away from it. At a charge of −1, it has 1 Si at 1.49 Å, and one Si atom has moved 0.7 Å towards it.", "The defect's own relaxation in HSE06 gained 0.02 eV at +1, 0.19 eV at 0 and 0.02 eV at −1.", "From H₂ gas at 1000 K and 1 bar, whatever else that would form, H⁺ costs 1.01 eV with the Fermi level at the valence-band top.", "HSE06 often makes so wide a gap too narrow, by a few tenths of an eV or, in the widest, by over 2 eV, so levels may lie further from one edge or both than is given, and one just inside the true gap may be missed.", "Another form of this crystal is 2 meV per atom lower, so this one may be unstable to a distortion that this supercell can't hold."]}, "run_times": {"this_property": ["Our DFT code, r²SCAN single point (12 atoms, 48 k-points): 7 s on 4 vCPUs (AMD EPYC).", "Our DFT code, HSE06 single point with band energies (12 atoms, 60 k-points, bands at 7 k-points): 1.8 min on 16 vCPUs (AMD EPYC).", "Our DFT code, r²SCAN single point with band energies (12 atoms, 90 k-points, bands at 4 k-points): 15 s on 4 vCPUs (AMD EPYC).", "Our DFT code, r²SCAN DFPT Γ-point phonons, permittivity and Born charges with their ground state (12 atoms, 72 k-points, further k-points of its own for the field's response): 42 s on 16 vCPUs (AMD EPYC).", "pydefect, finite-size charge corrections, 38 runs: 2 to 6 s each on 4 vCPUs, summing to 1.7 min.", "Its runs, timed or not, include those on the perfect crystal, and the semilocal search for the defect's structures."]}}